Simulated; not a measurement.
{"formula": "KCuPuSeS2", "space_group": "P2_1/m", "property": "orbital make-up of the electronic states", "method": {"name": "r²SCAN+rVV10, with Löwdin's projections of the states", "program": "our DFT code", "known_error": "In our tests on 61 crystals, our DFT code and VASP agreed within 0.05 eV on a centre and 1 point on a share nine times in ten, but another choice of orbitals often changes a share by 10 to 60% of itself, and typically moves a centre by 0.1 eV, or by 0.3 for an early metal's d and 0.7 for a metal's p."}, "notes": ["Our DFT code projects the states on free atoms' orbitals, made orthogonal by Löwdin's method, and our own script averages over energy, so counts and shares are approximate.", "A shell's centre is the mean energy of the middle 80% of its filled states, over all its element's atoms, and its marks are the means around their 10% and 90% points. Its count includes its share of the bonds, so a formally empty shell has one too.", "Energies are from the Fermi level, and states are counted down to −12 eV, or −17 for K 3p, Pu 6d, Se 4p and S 3p. A shell may have gaps between its marks, so its centre is a mean and needn't be a level. Weight in a distant band can pull a mark far out, and the centre too.", "In reality the 5f states of Pu are much changed by spin–orbit coupling and by correlation, which are left out, so their figures are only a rough guide.", "Densities of states are of both spins, and are converged to about 5%, except beside narrow peaks and in dips. Those at the Fermi level are averaged over about 0.1 eV, so beside a steep edge they take in its tail.", "The empty d shell of K isn't projected on, though those of Ca, Sr and Ba are. So the other atoms' figures take in part of that weight, and can read up to about a fifth higher than they would beside one of those three.", "The rest of the states lies in shells that aren't named, such as most elements' outer s, or in no orbital, as between the atoms. Most metals' empty p shells aren't projected on, so their neighbours' counts and shares take in part of that weight.", "The d shell of Pu is wide enough to take in part of the neighbours' states, so its weight in the filled states and at the Fermi level can be too high.", "These states are calculated without spin–orbit coupling, which would split Se 4p.", "The remaining notes are on the crystal's structure and ground state.", "A partly filled 5f shell has several states in r²SCAN, and a calculation can end in one that is up to 0.1 eV per atom above the lowest, with another gap and another ranking of the magnetic orders.", "r²SCAN puts the filled 5f levels of plutonium too high and the empty ones too low, which can close a gap, and then makes its magnetic order unreliable.", "r²SCAN+rVV10 can give a metal moments that are too large, or that the real one lacks, and can choose the wrong order."], "caution": "The crystal's structure or ground state is in some doubt; see the notes after the results.", "structure": {"cell": {"a": 8.544, "b": 4.001, "c": 9.165, "beta": 106.26}, "sites": [["K", "2e", 0.1934, 0.25, 0.2285], ["Cu", "2e", 0.0789, 0.25, 0.5918], ["Pu", "2e", 0.6749, 0.25, 0.1582], ["Se", "2e", 0.7831, 0.25, 0.475], ["S", "2e", 0.118, 0.25, 0.8523], ["S", "2e", 0.5466, 0.25, 0.8493]], "relaxed_in": "r²SCAN+rVV10", "starting_structure": "a calculated one from the Open Quantum Materials Database"}, "values": {"filled_shells": {"K 3p": {"electrons_per_atom": 6.0, "centre_eV": -13.86, "lower_mark_eV": -14.0, "upper_mark_eV": -13.5}, "Cu 3d": {"electrons_per_atom": 9.7, "centre_eV": -2.27, "lower_mark_eV": -3.7, "upper_mark_eV": -0.9}, "Pu 6d": {"electrons_per_atom": 2.4, "centre_eV": null, "lower_mark_eV": null, "upper_mark_eV": -1.7}, "Pu 5f": {"electrons_per_atom": 5.1, "centre_eV": -1.63, "lower_mark_eV": -2.8, "upper_mark_eV": -0.6}, "Se 4p": {"electrons_per_atom": 4.7, "centre_eV": -2.85, "lower_mark_eV": -4.7, "upper_mark_eV": -0.6}, "S 3p": {"electrons_per_atom": 4.6, "centre_eV": -2.93, "lower_mark_eV": -4.2, "upper_mark_eV": -1.4}}, "states_at_the_fermi_level_per_eV_per_atom": null, "mean_states_per_eV_per_atom_in_ranges_from_the_fermi_level": {"−1.5 to 0 eV": 0.73, "−0.3 to 0 eV": 0.27, "0 to 0.3 eV": 0.71, "0 to 1.5 eV": 0.34}, "shares_at_the_fermi_level_percent": {"Pu 5f": 72, "Se 4p": 12, "Cu 3d": 9, "Pu 6d": 3, "S 3p": 3, "the rest": 2}, "states_at_the_fermi_level_per_eV_per_atom_of_its_element": null}, "ground_state": {"method": "r²SCAN+rVV10", "program": "our DFT code", "energy_above_hull_meV_per_atom": 42, "magnetic_order": "ferromagnetic", "kind_of_order_is_decided_in_this_method": false}, "notes_on_the_results": {"notes": ["Part of Pu 6d lies far down, among the s bands, which pull its lower mark down to −12.8 eV, and can pull its centre too, which comes out at −5.04 eV, so neither is given as a value.", "No value is given for the states at the Fermi level, since the states vary too steeply with energy there for an average to describe them.", "Within 1.5 eV of the Fermi level the density of states, per eV and atom and averaged over about 0.1 eV, is highest (1.31) at the lower end of that range. Unaveraged, it is under 0.002, as in a gap or a very light band, from about +1.27 to +1.47 eV.", "The remaining notes are on the crystal's structure and ground state.", "The ground state's moments on plutonium are the spins alone, without the orbital moments that spin–orbit coupling brings. The real moments on plutonium, and their order, may be quite different, or they may vanish.", "The magnetic order is undecided, since the lowest states are too close to rank with confidence.", "Spin–orbit coupling's changes are from two runs, with it and without it. The run without it is a repeat from larger moments, since a first one ended in another state. The run with it is a repeat from larger moments, since a first one ended in another state. The run without it has the ground state's energy to within 3 meV per atom, and no repeat with it ended clearly lower, though a few starts can't rule out a lower state."]}, "run_times": {"this_property": ["Our DFT code, r²SCAN+rVV10 single point with density of states, 2 runs (12 atoms, 1,024-point k-mesh for the density of states, spin-polarised): 3.6 min (180 k-points) and 6.8 min (546 k-points) on 16 vCPUs (Intel Xeon)."]}}